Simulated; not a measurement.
{"formula": "ZnBeSe2", "space_group": "Pna2_1", "property": "lattice thermal conductivity", "of": {"temperature_K": 300}, "method": {"name": "the phonons' Boltzmann equation with three-phonon, four-phonon and isotope scattering, and wave-like tunnelling between branches, on forces from r²SCAN", "program": "The DFT code, phono3py 4.13 and FourPhonon 1.3, with our own scripts for the force constants", "known_error": "In our test of r²SCAN near 300 K on 44 crystals that are bonded in three dimensions, it lay typically 13% above single crystals' measured values and 50% above polycrystals', and one in ten was off by a factor of 2."}, "notes": ["Zn and Be are ordered here on sites with like surroundings, over which a real sample may mix them at random. The conductivity is the ordered model's. Scattering by disorder is left out, so the disordered alloy's may be several times lower, above all where it mixes unlike masses.", "The conductivity is a mean over directions, for the perfect lattice as it is at 0 K, whether or not that survives to this temperature.", "The force constants were fitted to the forces in 86 randomly displaced supercells, with Born charges found by perturbation theory with r²SCAN.", "The strongest bonds set the cubic forces' share, which says little of a loosely held atom.", "The carriers' medians are weighted by the heat that each mode carries, and that of the free path needn't be the product of the other two. These medians follow whichever modes still carry the heat, so more scattering can raise them.", "Branches are counted from the lowest at each wavevector.", "The phonons' mesh has 441 wavevectors, and a listed mode's share of the heat is that of all its equivalent wavevectors together. The modes nearest Γ also stand for the longer waves that the mesh misses, so their shares, and those of the lowest frequencies, depend on the mesh.", "Tunnelling between branches is in the conductivity, and is left out of the shares of the heat and of the medians.", "The grains' walls are taken to scatter every phonon. The values by axis within one grain have the bulk crystal's tunnelling.", "An element's sites are numbered in the order in which the structure lists them.", "Wavevectors q are in the reciprocal axes of the conventional cell.", "The remaining notes are on the crystal's structure and ground state.", "The gap in r²SCAN is typically 20 to 30% too narrow, by our tests."], "values": {"conductivity_W_per_m_K": 15, "conductivity_by_axis_W_per_m_K": {"a": 14, "b": 15, "c": 17}, "isotopically_pure_conductivity_W_per_m_K": 16, "conductivity_in_100_nm_grains_W_per_m_K": 6.1, "conductivity_by_axis_within_one_100_nm_grain_W_per_m_K": {"a": 5.7, "b": 6.1, "c": 6.4}, "frequency_below_which_heat_is_carried_in_100_nm_grains_cm-1": {"50%": 67, "90%": 170}, "percent_of_heat_by_the_lowest_three_branches_in_100_nm_grains": 57, "lattice_thermal_diffusivity_mm2_per_s": 8.4, "isochoric_heat_capacity_MJ_per_m3_K": 1.84, "heat_carriers": {"median_free_path_nm": 170, "median_speed_km_per_s": 2.5, "median_lifetime_ps": 61, "percent_of_heat_capacity_that_carries_half_the_heat": 0.75}, "frequency_below_which_heat_is_carried_cm-1": {"50%": 48, "90%": 138}, "percent_of_heat_by_frequency_cm-1": {"0 to 20": 12, "20 to 40": 26, "40 to 60": 29, "60 to 80": 17, "80 to 100": 3, "100 to 120": 1, "120 to 140": 1, "140 to 160": 3, "160 to 180": 4, "over 180": 3}, "percent_of_heat_by_branch": {"1": 34, "2": 26, "3": 21, "4": 3, "5": 1, "6": 1, "7 to 48": 15}, "modes_that_carry_the_most_heat": [{"branch": 1, "at": "q = (0, 0, 1/9)", "equivalent_wavevectors": 2, "frequency_cm-1": 15, "speed_km_per_s": 2.5, "lifetime_ps": 890, "percent_of_heat": 3.5}, {"branch": 2, "at": "q = (0, 0, 1/9)", "equivalent_wavevectors": 2, "frequency_cm-1": 15, "speed_km_per_s": 2.6, "lifetime_ps": 710, "percent_of_heat": 3.0}, {"branch": 3, "at": "q = (1/7, 1/7, 1/9)", "equivalent_wavevectors": 8, "frequency_cm-1": 54, "speed_km_per_s": 4.5, "lifetime_ps": 61, "percent_of_heat": 2.8}, {"branch": 3, "at": "q = (1/7, 0, 1/9)", "equivalent_wavevectors": 4, "frequency_cm-1": 45, "speed_km_per_s": 4.7, "lifetime_ps": 91, "percent_of_heat": 2.6}, {"branch": 1, "at": "q = (0, 1/7, 1/9)", "equivalent_wavevectors": 4, "frequency_cm-1": 23, "speed_km_per_s": 2.7, "lifetime_ps": 290, "percent_of_heat": 2.5}, {"branch": 1, "at": "q = (1/7, 0, 0)", "equivalent_wavevectors": 2, "frequency_cm-1": 19, "speed_km_per_s": 2.6, "lifetime_ps": 400, "percent_of_heat": 2.3}, {"branch": 3, "at": "q = (0, 1/7, 1/9)", "equivalent_wavevectors": 4, "frequency_cm-1": 42, "speed_km_per_s": 4.8, "lifetime_ps": 82, "percent_of_heat": 2.2}, {"branch": 1, "at": "q = (1/7, 1/7, 0)", "equivalent_wavevectors": 4, "frequency_cm-1": 25, "speed_km_per_s": 2.6, "lifetime_ps": 230, "percent_of_heat": 2.0}], "heat_capacity_weighted_anharmonic_linewidth_percent_of_frequency": 0.6, "cubic_forces_at_classical_thermal_displacements_percent_of_harmonic": 18, "four_phonon_percent_of_heat_carrying_phonons_scattering": 8, "tunnelling_percent_of_conductivity": 1}, "structure": {"cell": {"a": 6.584, "b": 7.651, "c": 6.283}, "sites": [["Zn", "4a", 0.0872, 0.1239, 0], ["Be", "4a", 0.0776, 0.6255, 0.0015], ["Se", "4a", 0.0683, 0.6108, 0.6435], ["Se", "4a", 0.0976, 0.1392, 0.6108]], "relaxed_in": "r²SCAN", "starting_structure": "a calculated one from the Alexandria database"}, "ground_state": {"method": "r²SCAN", "program": "dft", "energy_above_hull_meV_per_atom": 13, "magnetic_order": "none"}, "notes_on_the_results": {"notes": ["The conductivity would be 9% higher without four-phonon scattering, and 2% lower in the relaxation-time approximation.", "Our own correction for the longest sound waves, which phono3py's mesh samples poorly, gives 15% of the conductivity.", "By the fitted force constants, the lowest optical mode at Γ is 70 cm⁻¹, moving the atoms mostly along a, with 52% of its kinetic energy on Se (37% on Se1 and 15% on Se2) and 47% on Zn; and the lowest mode of the waves that double the cell, at q = (0, 1/2, 0), is 55 cm⁻¹, moving the atoms mostly along c, with 61% of its kinetic energy on Se (34% on Se2 and 27% on Se1) and 36% on Zn.", "A separate calculation of its harmonic spectrum, by frozen waves, found no imaginary mode at its own wavevectors."]}, "run_times": {"this_property": ["Drawing of randomly displaced supercells: 2 s on 4 vCPUs (Intel Xeon).", "r²SCAN single point, 90 runs: from 9 s (48 atoms, 2×2×2 k-mesh) to 52 s (80 atoms, 2×2×2 k-mesh) on 16 vCPUs, summing to 35 min.", "r²SCAN DFPT permittivity and Born charges with their ground state (16 atoms, 36 k-points, further k-points of its own for the field's response): 31 s on 16 vCPUs (AMD EPYC).", "phono3py and FourPhonon, phonon Boltzmann transport with three-phonon scattering and randomly sampled four-phonon processes, after a fit of force constants to given forces (16 atoms, 441 three-phonon q-points): 3.0 min on 16 vCPUs (Intel Xeon).", "Together these used 10 vCPU-hours."]}}